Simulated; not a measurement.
{"formula": "V4GaSiC2", "space_group": "P-6m2", "property": "plasma frequency and Fermi velocity", "method": {"name": "r²SCAN", "program": "The DFT code and BoltzTraP2 26.3.1", "known_error": "In our tests on 28 metals, its plasma frequencies missed the measured ones by 13% in the median and were mostly too high, most of all in the magnets Fe and FeSn, at 1.7 and 2.6 times the measured."}, "notes": ["BoltzTraP2 interpolated the bands from 480 irreducible k-points. The sums over the Fermi surface are at 300 K, without spin–orbit coupling. The plasma frequency is Drude's, unscreened. All electrons are taken to have one mean free path λ, which isn't calculated. Correlations that make electrons heavier are left out."], "values": {"plasma_frequency_eV": 3.68, "rms_fermi_velocity_1e5_m_per_s": 3.87, "resistivity_times_mean_free_path_1e-16_ohm_m2": 15.0, "lowest_plasma_frequency_eV": 1.67, "highest_plasma_frequency_eV": 4.36, "resistivity_times_mean_free_path_along_best_axis_1e-16_ohm_m2": 11.0, "resistivity_times_mean_free_path_along_worst_axis_1e-16_ohm_m2": 55.4}, "structure": {"cell": {"a": 2.93, "c": 12.349}, "sites": [["V", "2g", 0, 0, 0.3472], ["V", "2h", "1/3", "2/3", 0.1685], ["Ga", "1a", 0, 0, 0], ["Si", "1d", "1/3", "2/3", 0.5], ["C", "2i", "2/3", "1/3", 0.2561]], "relaxed_in": "r²SCAN", "starting_structure": "a calculated one, made by putting other elements into a structure from the Materials Project or the Crystallography Open Database and relaxing it with the learned potential PET-OMat"}, "ground_state": {"method": "r²SCAN", "program": "dft", "energy_above_hull_meV_per_atom": 22, "magnetic_order": "none"}, "notes_on_the_results": {"notes": ["The plasma frequency is 4.36 eV in the ab plane and 1.67 along c, with a root mean square of 3.68. On their own k-mesh, these sums have 0.40 states per eV and atom at the Fermi level.", "The resistivity times λ is 11.0 × 10⁻¹⁶ Ω m² in the ab plane and 55.4 along c, with a harmonic mean of 15.0."]}, "run_times": {"this_property": ["r²SCAN single point with band energies, 2 runs (8 atoms, 676 k-points): 19 s (bands at 90 k-points) and 22 s (bands at 208 k-points) on 4 vCPUs (AMD EPYC).", "r²SCAN single point with band energies, 3 runs (8 atoms, 676 k-points): from 14 s to 17 s (both of those: bands at 320 k-points) on 16 vCPUs (AMD EPYC), summing to 47 s.", "BoltzTraP2, band interpolation and Boltzmann transport, 3 runs (8 atoms, 9 bands): from 6 s (90 irreducible k-points) to 8 s (480 irreducible k-points) on 4 vCPUs (AMD EPYC), summing to 20 s.", "Together these used 17 vCPU-minutes."]}}